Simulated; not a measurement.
{"formula": "HfMoFe4", "space_group": "F-43m", "property": "magnetic ground state among collinear orders", "method": {"name": "r²SCAN", "program": "dft", "known_error": "On metals of V to Ni other than oxides and halides in our tests, it told rightly whether a magnet has a net moment or is an antiferromagnet in 82 of 96, made strong magnets' net moments 14% too large on average, and gave moments to 13 of 22 that have no magnetic order. Its competing phases and elements may have used any of our builds. Put on one zero, their energies agreed within 0.13 meV per atom in nine of ten, but about one magnetic run in fifty ended in another state."}, "notes": ["The moments are spins alone, and a site's is that within a sphere whose radius is about 0.4 of its atom's shortest bond.", "The values with spin–orbit coupling rest on a further run, with no atom moved and the spins started along c. All the others leave it out.", "The polarisation is averaged over about 0.1 eV.", "Moments that are too large can reverse the polarisation's sign, as they do in iron.", "r²SCAN puts the magnetic metals Cr, Fe and Co too low in energy beside many of their compounds, so one that has been made can seem unstable, most of all where that element is among its competing phases.", "In our tests r²SCAN made most magnetic metals' net moments too large, a few by over half. A weak moment can be several times too large, and even a large one may not be real."], "caution": "Some of these results are doubtful; see the notes after them.", "values": {"magnetic_order": "ferromagnetic", "kind_of_order_is_decided_in_this_method": true, "net_moment_μB_per_formula_unit": 9.71, "magnetisation_T": 1.37, "site_moments_μB": {"Hf": -0.27, "Mo": 0.37, "Fe": 2.58}, "spin_polarisation_at_fermi_level_percent": 38, "with_spin_orbit": {"sizes_of_spin_moments_μB": {"Hf": 0.27, "Mo": 0.33, "Fe": 2.57}, "net_spin_moment_μB_per_formula_unit": 9.6}, "without_it_on_the_same_k_points": {"sizes_of_spin_moments_μB": {"Hf": 0.27, "Mo": 0.34, "Fe": 2.57}, "net_spin_moment_μB_per_formula_unit": 9.61}, "list_of_orders": [{"order": "parallel spins", "energy_meV_per_magnetic_atom": 0}, {"order": "spins opposed in half of the Fe–Fe pairs at 2.43 Å and none at 2.46 Å", "energy_meV_per_magnetic_atom": 34}, {"order": "spins opposed in none of the Fe–Fe pairs at 2.43 Å and half at 2.46 Å", "energy_meV_per_magnetic_atom": 98}, {"order": "spins opposed in 2/3 of the Fe–Fe pairs at 2.43 Å and none at 2.46 Å", "energy_meV_per_magnetic_atom": 109}]}, "structure": {"cell": {"a": 6.917}, "sites": [["Hf", "4a", 0, 0, 0], ["Mo", "4c", 0.25, 0.25, 0.25], ["Fe", "16e", 0.6244, 0.6244, 0.6244]], "relaxed_in": "r²SCAN", "starting_structure": "a calculated one from the Alexandria database"}, "ground_state": {"method": "r²SCAN", "program": "dft", "energy_above_hull_meV_per_atom": 114}, "notes_on_the_results": {"notes": ["By their coarse meshes of k-points, the list's energies can be several meV off.", "The opposed moments on Hf are too small to count in the order's name, and over 0.5 μB they would make it ferrimagnetic.", "This is the lowest state found from nine collinear starts. The list's distances and energies, per Fe, are from rougher runs with fewer k-points, on the structure relaxed from parallel spins. With the two compared states relaxed and with the full k-points, the best other state lies 29 meV per Fe higher. The list leaves out further states, from +172 up."]}}